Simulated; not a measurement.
{"material": "amorphous SiO₂/largely crystalline HfO₂ with an oxide layer of 50% Ge and 50% Mo", "family": "dipole layers between amorphous silica and largely crystalline hafnia", "design": {"dopant": "Mo", "codopant": "Ge", "share": 50}, "added_cations_1e14_per_cm2": {"Ge": 3.63, "Mo": 3.63}, "method": "Learned potentials made this structure. NEP89 quenched the two films, and PET-MAD relaxed them, and then, with every mass set to 25 u, melted the middle of the stack at 5000 K, held it at 3200 K for 4.5 ps, cooled it to 1400 K in 9 ps and then to 100 K, and relaxed it. r²SCAN at 500 eV (PAW, Γ point, dipole correction) then relaxed it for up to 12 steps, towards 0.12 eV/Å. Atoms tagged 0 stayed where the potentials put them, and those tagged 2 moved as one body. The undoped stacks' and crystalline oxides' values were calculated beforehand in the DFT code, with the same PAW files. A threshold shift is the vacuum step of a blank, which is the same stack with a layer of HfO₂, less this stack's.", "check_against_measurements": "This method missed its check: for six elements, differences between mean shifts were 0.32 V off, where 0.25 was allowed and predicting no change gives 0.44. That supports a large change's direction, and not its size. The other quantities are unchecked. No measured shift was compared for Ge. No measured shift was compared for Mo.", "limits": "There is no silicon channel, gate metal or fixed charge, and the layer was put at the interface by hand. The potentials have no explicit long-range electrostatics. PET-MAD's energies favour large dipoles more than r²SCAN's do, so it probably exaggerates differences between layers. The slab's free faces can set its gap. The melt's height is fixed by an assumed volume for each oxide, which the added thickness mostly repeats.", "note": "This is one small glass. Its step scatters from glass to glass by 0.6 to 1.2 V, depending on the layer, so only the mean of many is a prediction. A state's shares are as the DFT code divides it among the atoms, and another division would give other shares.", "zero_of_the_shifts": "The blank only adds HfO₂ to HfO₂, which should shift nothing, yet its vacuum step lies 0.26 ± 0.05 V from that of the stack with no layer, for an unknown cause. So the zero of these shifts is unsure by about that much, and those from the blank were mostly more negative than the measured ones.", "threshold_shift_of_all_cells_V": {"mean": -0.362, "standard_error": 0.067, "cells": 127, "mean_from_the_stack_with_no_layer": -0.097}, "r2SCAN": {"vacuum_step_hafnia_less_silica_eV": -1.009, "slab_gap_eV": 3.042, "highest_filled_state_shares": {"O": 0.95, "Si": 0.0, "Hf": 0.05, "Ge": 0.0, "Mo": 0.0}, "lowest_empty_state_shares": {"O": 0.41, "Si": 0.01, "Hf": 0.01, "Ge": 0.01, "Mo": 0.56}, "threshold_shift_V": -0.406, "largest_force_left_eV_per_angstrom": 0.104, "dopants": {"Ge": {"effective_coordination_number": 3.98, "oxygen_bond_angstrom": 1.748, "share_of_its_oxygens_on_Si": 0.44, "share_of_its_oxygens_on_Hf": 0.38}, "Mo": {"effective_coordination_number": 3.81, "oxygen_bond_angstrom": 1.766, "share_of_its_oxygens_on_Si": 0.12, "share_of_its_oxygens_on_Hf": 0.44}}, "Si_O_Si_bridges": 40, "oxygens_on_one_Si": 16, "O_O_bonds": 0}, "structure_from_the_learned_potentials": {"cell_angstrom": [10.5, 10.5, 30.0], "elements": "O O O O O Si Si O Si Si Si O Si Si O O O Si O Si Si O O Si Si Si O O O O O Si O O O O O O O O Si O O O Si O O O O O O O O Si O O O Si Si O Si Si Si O Si O Si O O O O O Hf O O O Hf O Hf O O O O O O O Hf O O O Hf Hf O O O O Hf O O O O O O Hf Hf O Hf O Hf O O Hf O O Hf Hf O O Hf O Hf O Hf O Hf O Hf O O Hf O Hf O O Hf O O O O O O O Hf Hf Ge O O O Ge O O O Mo O O Mo O O Mo O Mo Ge O O O O O O O O O Ge", "tags": "1010110000001111001011010011000100110011101000010101110010110100101101102112222212121122122122212121111111122221112221122112111222121212212112111111111111111111111111111111", "positions_angstrom": [[9.537, 7.443, 10.524], [6.463, 9.793, 5.33], [5.58, 2.375, 13.682], [7.145, 3.904, 5.711], [3.518, 6.187, 15.476], [9.425, 0.754, 9.142], [5.062, 9.721, 6.168], [4.737, 3.018, 6.254], [2.286, 0.317, 6.248], [1.471, 7.931, 7.517], [6.609, 5.971, 8.603], [3.157, 4.156, 7.984], [2.173, 4.955, 12.008], [8.579, 6.153, 10.805], [1.223, 8.08, 9.122], [3.092, 3.862, 12.794], [5.326, 6.929, 8.229], [5.747, 4.28, 6.446], [2.388, 6.417, 12.592], [3.699, 2.698, 7.444], [0.254, 8.546, 10.342], [4.935, 2.839, 11.01], [3.79, 0.089, 5.612], [2.88, 5.053, 16.511], [8.681, 3.822, 6.279], [6.807, 9.943, 8.598], [10.096, 10.002, 9.955], [2.766, 8.418, 14.023], [4.597, 8.189, 6.058], [6.177, 4.528, 7.997], [0.676, 4.201, 8.623], [3.905, 1.94, 10.14], [8.748, 3.639, 7.899], [8.982, 10.395, 5.391], [8.363, 6.041, 12.432], [7.055, 6.151, 10.159], [1.889, 9.407, 6.96], [8.011, 6.479, 7.883], [9.783, 2.2, 9.823], [7.789, 0.645, 9.121], [2.148, 4.051, 9.258], [4.516, 2.015, 8.663], [3.801, 0.43, 10.675], [9.978, 0.842, 7.607], [9.97, 1.032, 5.991], [5.452, 10.163, 7.707], [8.366, 7.775, 5.568], [2.414, 2.614, 10.019], [2.732, 6.909, 7.265], [1.212, 8.599, 11.686], [0.962, 0.732, 5.384], [8.567, 3.279, 13.05], [3.911, 8.367, 11.61], [2.55, 8.012, 12.439], [9.45, 2.54, 5.632], [2.49, 1.681, 7.121], [4.607, 8.562, 16.083], [7.912, 9.303, 5.909], [3.844, 8.894, 17.516], [6.18, 9.359, 10.035], [9.066, 6.73, 6.623], [3.313, 7.798, 15.418], [4.341, 6.862, 6.919], [4.889, 5.607, 6.014], [5.515, 0.778, 14.124], [9.337, 5.275, 5.941], [9.723, 3.693, 9.175], [6.825, 0.493, 15.04], [0.046, 7.358, 6.953], [2.448, 5.138, 10.412], [9.229, 4.775, 10.259], [7.828, 9.237, 7.543], [9.545, 9.454, 23.13], [4.222, 7.854, 18.675], [10.092, 8.068, 15.54], [0.158, 0.705, 22.85], [6.876, 7.704, 24.221], [5.725, 2.454, 24.66], [4.286, 2.452, 23.14], [2.917, 9.446, 24.603], [5.832, 4.295, 19.23], [0.473, 5.955, 24.666], [4.218, 0.737, 15.092], [5.726, 5.958, 24.66], [3.893, 6.06, 20.874], [6.828, 8.415, 19.342], [6.877, 4.205, 24.226], [2.916, 5.949, 24.614], [4.489, 9.479, 20.963], [0.158, 4.203, 22.854], [9.542, 2.455, 23.133], [1.58, 6.37, 20.787], [2.88, 0.703, 22.655], [5.405, 4.202, 22.844], [2.916, 2.445, 24.619], [6.541, 6.302, 17.425], [9.544, 5.955, 23.129], [6.826, 2.167, 20.727], [0.473, 2.452, 24.67], [0.553, 3.378, 17.846], [9.344, 0.421, 15.805], [2.377, 8.266, 16.767], [9.362, 2.552, 21.032], [3.883, 4.096, 19.689], [0.342, 3.061, 19.736], [7.463, 0.587, 18.522], [7.579, 1.319, 16.728], [5.407, 7.701, 22.835], [4.288, 5.951, 23.14], [2.883, 7.69, 22.654], [8.164, 2.458, 24.598], [5.165, 7.665, 20.354], [1.829, 0.936, 17.196], [1.67, 1.653, 20.008], [1.625, 7.7, 24.239], [1.623, 4.2, 24.246], [8.133, 4.204, 22.641], [9.923, 1.158, 19.011], [7.12, 4.403, 17.472], [8.133, 0.709, 22.641], [6.874, 0.705, 24.224], [9.935, 6.161, 21.02], [8.476, 7.535, 20.514], [8.164, 9.455, 24.591], [0.268, 7.142, 17.32], [4.121, 2.491, 21.063], [8.261, 0.856, 20.34], [2.88, 4.192, 22.662], [0.474, 9.452, 24.667], [4.29, 9.451, 23.132], [8.991, 7.412, 18.509], [1.625, 0.7, 24.241], [6.464, 7.269, 14.102], [0.161, 7.705, 22.845], [7.294, 4.054, 20.654], [5.725, 9.454, 24.653], [8.165, 5.958, 24.593], [8.613, 9.292, 13.535], [8.135, 7.702, 22.638], [2.054, 9.793, 19.548], [1.725, 4.508, 20.212], [5.403, 0.704, 22.838], [3.933, 1.872, 16.714], [3.541, 0.8, 20.106], [4.774, 3.446, 12.619], [9.052, 9.448, 20.933], [7.191, 4.875, 15.163], [0.211, 3.49, 15.002], [10.149, 4.075, 16.564], [9.32, 5.581, 16.851], [3.777, 2.328, 18.674], [8.572, 3.068, 16.658], [8.855, 9.32, 15.197], [0.65, 4.441, 12.246], [4.115, 10.422, 18.001], [10.252, 3.134, 13.261], [0.234, 1.57, 12.852], [5.968, 2.621, 16.885], [6.974, 5.733, 13.666], [5.592, 5.001, 12.721], [0.913, 0.166, 18.474], [4.946, 9.733, 11.258], [7.51, 8.841, 16.45], [0.105, 9.272, 17.798], [1.22, 7.096, 19.117], [3.462, 5.085, 18.013], [8.407, 4.178, 19.06], [1.297, 5.531, 16.525], [3.17, 3.546, 15.975], [6.869, 6.287, 20.788], [5.548, 10.332, 12.789], [7.383, 7.736, 17.783]]}, "structure_after_r2SCAN": {"cell_angstrom": [10.5, 10.5, 30.0], "elements": "O O O O O Si Si O Si Si Si O Si Si O O O Si O Si Si O O Si Si Si O O O O O Si O O O O O O O O Si O O O Si O O O O O O O O Si O O O Si Si O Si Si Si O Si O Si O O O O O Hf O O O Hf O Hf O O O O O O O Hf O O O Hf Hf O O O O Hf O O O O O O Hf Hf O Hf O Hf O O Hf O O Hf Hf O O Hf O Hf O Hf O Hf O Hf O O Hf O Hf O O Hf O O O O O O O Hf Hf Ge O O O Ge O O O Mo O O Mo O O Mo O Mo Ge O O O O O O O O O Ge", "tags": "1010110000001111001011010011000100110011101000010101110010110100101101102112222212121122122122212121111111122221112221122112111222121212212112111111111111111111111111111111", "positions_angstrom": [[9.532, 7.479, 10.464], [6.463, 9.793, 5.33], [5.608, 2.504, 13.566], [7.145, 3.904, 5.711], [3.595, 6.429, 15.252], [9.392, 0.789, 9.128], [5.062, 9.721, 6.168], [4.737, 3.018, 6.254], [2.286, 0.317, 6.248], [1.471, 7.931, 7.517], [6.609, 5.971, 8.603], [3.157, 4.156, 7.984], [2.149, 5.036, 11.932], [8.587, 6.195, 10.754], [1.221, 8.105, 9.108], [3.075, 3.98, 12.75], [5.326, 6.929, 8.229], [5.747, 4.28, 6.446], [2.278, 6.508, 12.52], [3.699, 2.698, 7.444], [0.23, 8.596, 10.294], [4.882, 2.847, 10.97], [3.79, 0.089, 5.612], [2.858, 5.317, 16.241], [8.681, 3.822, 6.279], [6.807, 9.943, 8.598], [10.052, 10.029, 9.916], [2.81, 8.612, 13.827], [4.597, 8.189, 6.058], [6.177, 4.528, 7.997], [0.676, 4.201, 8.623], [3.863, 1.935, 10.117], [8.748, 3.639, 7.899], [8.982, 10.395, 5.391], [8.395, 6.108, 12.385], [7.05, 6.191, 10.152], [1.889, 9.407, 6.96], [8.011, 6.479, 7.883], [9.765, 2.222, 9.827], [7.76, 0.682, 9.086], [2.15, 4.065, 9.247], [4.516, 2.015, 8.663], [3.755, 0.416, 10.611], [9.978, 0.842, 7.607], [9.97, 1.032, 5.991], [5.452, 10.163, 7.707], [8.366, 7.775, 5.568], [2.381, 2.621, 9.998], [2.732, 6.909, 7.265], [1.184, 8.704, 11.616], [0.962, 0.732, 5.384], [8.542, 3.262, 12.869], [3.892, 8.351, 11.452], [2.527, 8.088, 12.311], [9.45, 2.54, 5.632], [2.49, 1.681, 7.121], [4.66, 8.816, 15.883], [7.912, 9.303, 5.909], [3.849, 9.193, 17.278], [6.197, 9.356, 10.023], [9.066, 6.73, 6.623], [3.383, 8.033, 15.219], [4.341, 6.862, 6.919], [4.889, 5.607, 6.014], [5.492, 0.901, 13.986], [9.337, 5.275, 5.941], [9.722, 3.708, 9.168], [6.826, 0.646, 14.863], [0.046, 7.358, 6.953], [2.503, 5.184, 10.35], [9.206, 4.811, 10.213], [7.828, 9.237, 7.543], [9.548, 9.828, 22.841], [4.187, 8.157, 18.447], [10.096, 8.418, 15.229], [0.161, 1.078, 22.561], [6.88, 8.078, 23.932], [5.728, 2.828, 24.371], [4.289, 2.826, 22.851], [2.92, 9.82, 24.313], [5.805, 4.63, 18.99], [0.476, 6.329, 24.377], [4.187, 0.909, 14.926], [5.729, 6.332, 24.371], [3.885, 6.415, 20.595], [6.819, 8.736, 19.036], [6.88, 4.579, 23.937], [2.919, 6.323, 24.325], [4.497, 9.843, 20.686], [0.162, 4.576, 22.564], [9.545, 2.828, 22.844], [1.588, 6.741, 20.481], [2.883, 1.077, 22.366], [5.408, 4.576, 22.555], [2.92, 2.819, 24.33], [6.524, 6.581, 17.167], [9.547, 6.328, 22.84], [6.84, 2.517, 20.435], [0.476, 2.826, 24.381], [0.565, 3.77, 17.588], [9.332, 0.743, 15.516], [2.409, 8.548, 16.509], [9.369, 2.903, 20.756], [3.851, 4.433, 19.439], [0.334, 3.44, 19.464], [7.471, 0.882, 18.253], [7.593, 1.617, 16.475], [5.41, 8.074, 22.546], [4.291, 6.324, 22.85], [2.886, 8.064, 22.365], [8.167, 2.832, 24.309], [5.17, 8.017, 20.095], [1.83, 1.274, 16.954], [1.658, 2.038, 19.722], [1.628, 8.074, 23.95], [1.627, 4.573, 23.957], [8.136, 4.578, 22.352], [9.914, 1.522, 18.709], [7.083, 4.683, 17.239], [8.136, 1.082, 22.352], [6.877, 1.079, 23.934], [9.949, 6.544, 20.727], [8.482, 7.89, 20.224], [8.167, 9.829, 24.302], [0.256, 7.465, 16.994], [4.118, 2.846, 20.79], [8.271, 1.21, 20.063], [2.884, 4.566, 22.373], [0.477, 9.826, 24.378], [4.293, 9.825, 22.843], [9.003, 7.726, 18.209], [1.629, 1.074, 23.952], [6.347, 7.455, 13.825], [0.164, 8.079, 22.556], [7.28, 4.408, 20.393], [5.728, 9.828, 24.364], [8.168, 6.332, 24.304], [8.576, 9.586, 13.239], [8.138, 8.076, 22.349], [2.008, 10.154, 19.334], [1.714, 4.868, 19.962], [5.406, 1.078, 22.549], [3.911, 2.144, 16.492], [3.516, 1.15, 19.861], [4.739, 3.542, 12.534], [9.053, 9.805, 20.64], [7.11, 5.071, 14.973], [0.192, 3.681, 14.784], [10.13, 4.394, 16.294], [9.312, 5.916, 16.51], [3.798, 2.647, 18.423], [8.577, 3.377, 16.45], [8.826, 9.644, 14.902], [0.642, 4.447, 12.048], [4.099, 10.719, 17.76], [10.227, 3.162, 13.092], [0.238, 1.584, 12.785], [5.962, 2.883, 16.642], [6.888, 5.906, 13.472], [5.564, 5.1, 12.51], [0.89, 0.497, 18.214], [4.92, 9.74, 11.189], [7.527, 9.048, 16.13], [0.123, 9.594, 17.511], [1.213, 7.389, 18.787], [3.406, 5.368, 17.752], [8.404, 4.538, 18.808], [1.291, 5.839, 16.178], [3.164, 3.812, 15.714], [6.876, 6.652, 20.517], [5.498, 10.408, 12.692], [7.381, 8.01, 17.505]]}, "run_times": ["melt and quench of 2 cells with the learned potential PET-MAD, 64 runs (172 atoms): 2,213 to 8,244 s each on 4 vCPUs (AMD EPYC, Intel Xeon).", "r²SCAN relaxation, 128 runs (172 atoms): 115 to 1,035 s each on 16 vCPUs (AMD EPYC, Intel Xeon).", "HSE06 single point, 4 runs (172 atoms): 483 to 725 s each on 16 vCPUs (AMD EPYC, Intel Xeon)."]}